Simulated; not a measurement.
{"title": "HBr turning OH into H₂O, on AlN(0001), with OH on three in four of the top Al atoms and H₂O on the rest", "sort": "an anion's removal by an acid", "process": "chemical etching, by neutral molecules or atoms in a vacuum, with no ions, light or solvent", "equation": "*Al + *OH + HBr(g) → *Al–Br + H₂O(g)", "notation": "A star marks an atom that is bound to the rest of the solid, a dot a dangling bond, and (g) one molecule or atom in the gas.", "surface": "AlN(0001), with OH on three in four of the top Al atoms and H₂O on the rest.", "molecules": ["HBr, hydrogen bromide"], "series": [{"series": "A molecule parts over two of the surface's atoms (the proton's relay: none; the surface: AlN(0001), with OH on three in four of the top Al atoms and H₂O on the rest; the atoms to which its halves are drawn: Al and OH)", "what_changes": "the etchant", "here": "HBr"}, {"series": "A molecule parts over two of the surface's atoms (the etchant: HBr; the proton's relay: none; the atoms to which its halves are drawn: a cation and OH)", "what_changes": "the surface and its site", "here": "AlN(0001), with OH on three in four of the top Al atoms and H₂O on the rest; Al and OH"}], "method": {"slab": "The slab was cut from the bulk crystal, with 4 bilayers, and H on three in four of the back's N atoms, which fills its bands. The lowest 2 bilayers and those H are held. The top's arrangement is the lowest in DFT of several that annealing with the learned potential PET-MAD-S proposed. For this record DFT relaxed all but the 57 held atoms of the slab's 132 (Al₄₈N₄₈H₂₄O₁₂), in a periodic cell of 10.75 by 10.75 Å at 120° (1.00 nm²) that is 25 Å high. The cell's sides and the held atoms' places were set beforehand, with our DFT code, another plane-wave PAW code.", "dft": "Plane-wave PAW DFT in VASP 6.6.1, with a cutoff of 500 eV, the Γ point alone, Gaussian smearing of 0.01 eV and a dipole correction. Each gas is one molecule in a box, at the same cutoff. The PAW datasets are VASP's Al, Br_GW, H_GW, N_GW_new and O_GW_new, whose projectors are applied in real space on slabs. Structures were converged on r²SCAN+rVV10's own forces, to 0.03 eV/Å unless a doubt says otherwise, by our optimiser, in which a learned potential only chooses the next point. Each energy is then a single point from a fresh start, with its total moment held at a whole number. Where a closed shell on a slab had orbitals that polarise easily, or a narrow gap, a start with opposed moments was tried too, and a triplet if that won, if the gap was narrow or, in r²SCAN+rVV10, if one atom had filled and empty levels close together. A molecule with a small gap was tried at other total moments. Other methods began from r²SCAN+rVV10's moments, and on a slab kept an open shell's total. The lowest state is given, and that search can miss a lower one. The values in HSE06-D3(BJ), rev-vdW-DF2 and RPBE are such single points on r²SCAN+rVV10's structures, and not those methods' own minima or saddles. RPBE has no dispersion term, so can put a state that dispersion binds, as it does a large adsorbed molecule, far too high. Short launches in RPBE start each run, seed its spins, and print the charges of r²SCAN+rVV10's orbitals, which they then hold still. Their energies and forces, of which VASP can warn, aren't used. HSE06's exact exchange is on VASP's coarser grid (PRECFOCK = Fast), which by an estimate puts about 1% of such cases off by 0.02 to 0.05 eV, or over 10% of a small value.", "search": "Paths were searched with the potential PET-MAD (PET-MAD-S 1.6, learned from r²SCAN without spin), with D3(BJ) added. From 6 choices of reacting atoms it relaxed 179 poses with the bonds half made, tried to climb from 26 of them to saddles, and drove the bonds from 16 other starts, and found 12 paths, repeats included. The choices were of these sorts: over two bonded atoms; over two atoms that aren't bonded. 5 of the lowest paths were then tried in DFT. The record gives one that runs downhill from the gas if there is one, and otherwise the lowest, preferring those without side reactions. Each saddle has a negative curvature in DFT, and was followed down on both sides. A lower path, or another reaction altogether, may exist. Any barrier between the gas and the path's start wasn't searched for in DFT. Beside those counts, a second search from 40 new starts, with another learned potential, offered DFT two further paths. The lowest product was also sought by a second search, from new starts. DFT also relaxed an adsorbed form that an earlier search had met on this surface, for this step or another. That gave the adsorbed complex.", "zero_point_terms": "They are harmonic, from the vibrations of 13 atoms at and around the reacting bonds, with all the others held. DFT's are from central differences of 0.03 Å, which soften the turning of an X–H, so that a free H₂'s or HF's reads up to about 200i cm⁻¹. "}, "known_errors": ["This sort of step hasn't been checked against measurements. Where 17 saddles from the same search were set against experiments, mostly for small molecules on silicon and metals, r²SCAN+rVV10's energy from the gas was off by 0.38 eV on average (70% of their mean size), and too low in 16. These checks, and any counts of repeated searches, are from calculations in our DFT code, another code. The quickest 26 of 28 steps that were searched afresh in both codes had the same sort of outcome, though in one a search found only a part of the path. Their r²SCAN+rVV10 barriers and other energies differed by a mean 0.018 eV (under 2%), and by at most 0.05 eV but for two reaction energies (0.13 and 0.28 eV), whose searches probably found different products. The other 2 weren't compared.", "In a random 44 steps with a whole barrier, a harder search from another seed moved that by a mean 0.04 eV (3%), and lowered no highest saddle by over 0.05 eV, but in two it found only a barrier 0.3 or 0.5 eV (5 or 48%) higher. Of eight with a partial or stray path, it lowered one by 1.05 eV (75% of those barriers' mean). Of 11 with no barrier, it gave a saddle in one. ", "Energies are electronic ones, extrapolated to no smearing, with no zero-point, thermal or entropy terms and no spin–orbit coupling. They hold for this slab and coverage, and the slab's size wasn't varied for this case."], "doubts": ["Some of these results are doubtful; see the notes after them."], "reacting_bonds": {"mechanism_searched": "The molecule's Br goes to Al. Its H goes to OH, which leaves as H₂O.", "site_and_mechanism": "over two atoms that aren't bonded", "bonds_to_form": ["Al85–Br133", "O113–H134"], "bonds_to_break": ["Br133–H134"], "bonds_free_to_break_or_stay": ["O113–Al88"]}, "outcome": "Two saddles were found on the path. The step's largest rise is from the adsorbed complex to the products apart. Once what leaves is taken away, Br133 moves by 2.8 Å and bonds to Al88. No path with both motions was calculated, and one may rise higher.", "values": [{"quantity": "barrier, for a later part of the step", "definition": "The energy of saddle 1 less that of the adsorbed complex. It's the path's largest rise from a minimum to a later saddle. The path itself starts 0.13 eV above the latter, and no barrier between those two was calculated. Each method takes its own largest such value, among the sound states that it calculated, so in RPBE it's from the adsorbed complex to saddle 2.", "eV": {"r²SCAN+rVV10": 0.49, "HSE06-D3(BJ)": 0.47, "rev-vdW-DF2": 0.47, "RPBE": 0.7}}, {"quantity": "saddle's energy from the gas, for a later part of the step", "definition": "The energy of saddle 1 less that of the reactants apart. It's negative where the saddle lies below the gas's level. Each method takes its own largest such value, among the sound states that it calculated, so in RPBE it's from the reactants apart to saddle 2.", "eV": {"r²SCAN+rVV10": -0.5, "HSE06-D3(BJ)": -0.58, "rev-vdW-DF2": -0.44, "RPBE": 0.3}}, {"quantity": "reverse barrier, for a part of the step", "definition": "The energy of saddle 1 less that of the path's end. It's the largest such rise on the way back from the path's end. Each method takes its own largest such value, among the sound states that it calculated, so in RPBE it's from the path's end to saddle 2.", "eV": {"r²SCAN+rVV10": 0.07, "HSE06-D3(BJ)": 0.1, "rev-vdW-DF2": 0.04, "RPBE": -0.19}}, {"quantity": "largest rise", "definition": "Each method's own largest rise from one state to a later one, between the reactants and the products, among the states that it calculated. In r²SCAN+rVV10 it's from the adsorbed complex to the products apart.", "eV": {"r²SCAN+rVV10": 0.73, "HSE06-D3(BJ)": 0.58, "rev-vdW-DF2": 0.66, "RPBE": 0.89}}, {"quantity": "adsorption energy", "definition": "The energy of the adsorbed complex less that of the reactants apart. It's negative where the gas binds, and includes a proton's move to a base. Only places near the reacting sites were searched.", "eV": {"r²SCAN+rVV10": -0.99, "HSE06-D3(BJ)": -1.05, "rev-vdW-DF2": -0.91, "RPBE": -0.4}}, {"quantity": "reaction energy", "definition": "The energy of the products apart less that of the reactants apart. It's negative where the step releases energy. The surface after was relaxed from this path's end, and may not be in its lowest form.", "eV": {"r²SCAN+rVV10": -0.26, "HSE06-D3(BJ)": -0.47, "rev-vdW-DF2": -0.25, "RPBE": -0.04}}, {"quantity": "reaction energy before anything leaves", "definition": "The energy of the path's end less that of the reactants apart.", "eV": {"r²SCAN+rVV10": -0.57, "HSE06-D3(BJ)": -0.68, "rev-vdW-DF2": -0.48, "RPBE": 0.49}}, {"quantity": "desorption energy of what leaves", "definition": "The energy of the products apart less that of the path's end. It includes the surface's relaxation afterwards, and no barrier to it was searched for.", "eV": {"r²SCAN+rVV10": 0.31, "HSE06-D3(BJ)": 0.21, "rev-vdW-DF2": 0.23, "RPBE": -0.53}}], "notes": ["In the adsorbed complex a proton is already shared or has passed to a base, and no other bond has changed. That is the lowest state found before the highest saddle."], "states": {"about": "All of these are r²SCAN+rVV10's, unless a key names another method. An atom's number is its place in the cell, and a bonded neighbour is any atom within about 1.3 times the sum of the covalent radii, which at a saddle can be a mere contact. Energies count from the surface before the step, with any arriving gas far away. An imaginary wavenumber is from DFT's curvature along a direction that the optimiser's model gave, so its size is roughly a lower limit. Stiff vibrations are the harmonic ones above 1300 cm⁻¹, of the atoms around the reacting bonds alone. A slab's gap and edges are those of the whole thin slab at its k-points, surface states and underside included, so they aren't the material's own. Where a molecule has no bound empty level, its LUMO is a state of its box. The dipole is the whole cell's, and is positive where its positive end is on top. Bader's charges are from VASP's smooth valence density, in basins that critic2 found, and in tests lay up to 0.23 e from those of our DFT code (about 6% of Si's, and 10% of H's). ", "in_order": [{"state": "the surface before the step", "is": "a minimum", "lengths_Å": {"O113–Al88": 1.76}, "stiff_vibrations_per_cm": [3776, 3797], "bonded_neighbours_Å": {"Al85": "O106 1.75, N84 1.89, N73 1.91, N76 1.91", "Al88": "O113 1.76, N75 1.90, N78 1.90, N76 1.90", "O113": "H121 0.96, Al88 1.76"}, "bader_charges_e": {"Al85": 2.43, "Al88": 2.43, "O113": -1.46}, "gap_eV": {"r²SCAN+rVV10": 3.47, "HSE06-D3(BJ)": 4.02}, "band_edges_from_the_vacuum_eV": {"r²SCAN+rVV10": {"highest_filled": -6.92, "lowest_empty": -3.44}, "HSE06-D3(BJ)": {"highest_filled": -7.55, "lowest_empty": -3.53}}, "dipole_e_Å": -1.45}, {"state": "the arriving gas", "is": "a molecule of HBr", "lengths_Å": {"Br133–H134": 1.42}, "stiff_vibrations_per_cm": [2650], "bonded_neighbours_Å": {"Br133": "H134 1.42", "H134": "Br133 1.42"}, "bader_charges_e": {"Br133": -0.13, "H134": 0.13}, "homo_lumo_gap_eV": {"r²SCAN+rVV10": 6.77, "HSE06-D3(BJ)": 7.31}}, {"state": "the adsorbed complex", "is": "a minimum off the path, the lowest that was found before the step's heavy atoms react, which may lie at another site", "energy_eV": -0.99, "lengths_Å": {"Br133–H134": 1.96, "H134–O113": 1.03, "Br133–H132": 2.16}, "stiff_vibrations_per_cm": [1586, 2559, 2949, 3634], "bonded_neighbours_Å": {"O113": "H121 1.01, H134 1.03, Al88 1.81", "H132": "O131 0.98", "Br133": "none", "H134": "O113 1.03"}, "bader_charges_e": {"O113": -1.46, "H132": 0.64, "Br133": -0.7, "H134": 0.64, "sum over the atoms from the gas": -0.06}, "gap_eV": {"r²SCAN+rVV10": 2.54, "HSE06-D3(BJ)": 2.86}, "dipole_e_Å": -2.06, "other_bonds_since_the_reactants": "H112–O122 formed, and O111–H112 parted"}, {"state": "the path's start", "is": "a minimum", "energy_eV": -0.86, "lengths_Å": {"Al85–Br133": 4.51, "O113–H134": 1.03, "Br133–H134": 1.96, "O113–Al88": 1.81}, "other_bonds_since_the_reactants": "H112–O122 formed, and O111–H112 parted"}, {"state": "saddle 1", "is": "a saddle", "energy_eV": -0.5, "lengths_Å": {"Al85–Br133": 3.98, "O113–H134": 1.03, "Br133–H134": 2.0, "O113–Al88": 1.83}, "angles_deg": {"H134–Br133–Al85": 65, "Br133–H134–O113": 173, "Al88–O113–H134": 126}, "stiff_vibrations_per_cm": [1571, 2584, 2820, 3668], "bonded_neighbours_Å": {"Al85": "O106 1.76, N73 1.89, N76 1.90, N84 1.91", "Al88": "O113 1.83, N76 1.86, N75 1.87, N78 1.87", "O113": "H121 1.02, H134 1.03, Al88 1.83", "Br133": "none", "H134": "O113 1.03"}, "bader_charges_e": {"Al85": 2.42, "Al88": 2.43, "O113": -1.46, "Br133": -0.72, "H134": 0.64}, "gap_eV": {"r²SCAN+rVV10": 2.52, "HSE06-D3(BJ)": 2.87}, "dipole_e_Å": -1.89, "other_bonds_since_the_reactants": "Al86–O106 and H112–O122 formed, and O111–H112 parted"}, {"state": "intermediate 1", "is": "a minimum", "energy_eV": -0.54, "lengths_Å": {"Al85–Br133": 3.62, "O113–H134": 1.01, "Br133–H134": 2.09, "O113–Al88": 1.84}, "other_bonds_since_the_reactants": "Al86–O106 and H112–O122 formed, and O111–H112 parted"}, {"state": "saddle 2", "is": "a saddle", "energy_eV": -0.54, "lengths_Å": {"Al85–Br133": 3.52, "O113–H134": 1.01, "Br133–H134": 2.12, "O113–Al88": 1.84}, "angles_deg": {"H134–Br133–Al85": 72, "Br133–H134–O113": 166, "Al88–O113–H134": 121}, "stiff_vibrations_per_cm": [1569, 2578, 2967, 3735], "bonded_neighbours_Å": {"Al85": "O106 1.81, N73 1.89, N76 1.90, N84 1.92", "Al88": "O113 1.84, N76 1.86, N78 1.86, N75 1.87", "O113": "H134 1.01, H121 1.03, Al88 1.84", "Br133": "none", "H134": "O113 1.01"}, "bader_charges_e": {"Al85": 2.42, "Al88": 2.42, "O113": -1.45, "Br133": -0.72, "H134": 0.65}, "gap_eV": {"r²SCAN+rVV10": 2.96, "HSE06-D3(BJ)": 3.37}, "dipole_e_Å": -1.75, "other_bonds_since_the_reactants": "Al86–O106 and H112–O122 formed, and O111–H112 parted"}, {"state": "the path's end", "is": "a minimum", "energy_eV": -0.57, "lengths_Å": {"Al85–Br133": 2.84, "O113–H134": 0.98, "Br133–H134": 2.32, "O113–Al88": 1.86}, "stiff_vibrations_per_cm": [1563, 2077, 3403, 3776], "bonded_neighbours_Å": {"Al85": "O106 1.89, N76 1.91, N73 1.91, N84 1.96, Br133 2.84", "Al88": "N76 1.85, N78 1.86, N75 1.87, O113 1.86", "O113": "H134 0.98, H121 1.07, Al88 1.86", "Br133": "Al85 2.84", "H134": "O113 0.98"}, "bader_charges_e": {"Al85": 2.42, "Al88": 2.42, "O113": -1.43, "Br133": -0.75, "H134": 0.66}, "gap_eV": {"r²SCAN+rVV10": 3.45, "HSE06-D3(BJ)": 3.95}, "dipole_e_Å": -1.45, "other_bonds_since_the_reactants": "Al86–O106, Al89–O106 and H112–O122 formed, and O111–H112 parted"}, {"state": "the surface after the step", "is": "a minimum", "lengths_Å": {"Al85–Br133": 3.9}, "stiff_vibrations_per_cm": [3795], "bonded_neighbours_Å": {"Al85": "O106 1.75, N84 1.89, N73 1.90, N76 1.91", "Al88": "N75 1.89, N76 1.89, N78 1.89, Br133 2.36", "Br133": "Al88 2.36"}, "bader_charges_e": {"Al85": 2.43, "Al88": 2.38, "Br133": -0.78}, "gap_eV": {"r²SCAN+rVV10": 3.22, "HSE06-D3(BJ)": 3.72}, "band_edges_from_the_vacuum_eV": {"r²SCAN+rVV10": {"highest_filled": -6.88, "lowest_empty": -3.66}, "HSE06-D3(BJ)": {"highest_filled": -7.5, "lowest_empty": -3.79}}, "dipole_e_Å": -1.57, "other_bonds_since_the_reactants": "Al88–Br133 and H112–O122 formed, and O111–H112 parted"}, {"state": "the leaving gas", "is": "a molecule of H₂O", "lengths_Å": {"O113–H134": 0.96}, "stiff_vibrations_per_cm": [1629, 3777, 3881], "bonded_neighbours_Å": {"O113": "H134 0.96, H121 0.96", "H134": "O113 0.96"}, "bader_charges_e": {"O113": -1.22, "H134": 0.61}, "homo_lumo_gap_eV": {"r²SCAN+rVV10": 7.2, "HSE06-D3(BJ)": 7.95}}]}, "structures": {"about": "Positions in Å of the reacting groups and the atoms that hold them, with the vacuum along +z. The minima and saddles are r²SCAN+rVV10's. The slab is periodic in its plane, so two bonded atoms may be printed a cell apart.", "the path's start": "N73 -1.81 6.21 14.44; N75 0.87 1.58 14.48; N76 0.91 4.68 14.48; N78 3.60 3.08 14.43; N84 -1.79 3.11 14.47; Al85 -0.91 4.68 15.11; Al88 1.81 3.12 15.01; O106 -1.05 4.96 16.80; O113 2.12 3.20 16.79; H121 3.01 3.65 17.01; Br133 0.23 2.85 19.07; H134 1.49 3.15 17.60", "saddle 1": "N73 -1.87 6.24 14.36; N75 0.88 1.57 14.48; N76 0.94 4.66 14.44; N78 3.60 3.07 14.42; N84 -1.76 3.16 14.52; Al85 -0.87 4.77 15.01; Al88 1.82 3.10 14.98; O106 -0.64 5.77 16.44; O113 2.08 3.18 16.79; H121 2.95 3.65 17.02; Br133 -0.20 3.52 18.74; H134 1.35 3.35 17.49", "saddle 2": "N73 -1.88 6.23 14.37; N75 0.89 1.56 14.48; N76 0.95 4.65 14.44; N78 3.60 3.07 14.42; N84 -1.75 3.15 14.55; Al85 -0.85 4.78 15.03; Al88 1.82 3.10 14.97; O106 -0.41 6.01 16.29; O113 2.08 3.19 16.80; H121 2.96 3.69 17.01; Br133 -0.55 3.72 18.37; H134 1.33 3.45 17.42", "the path's end": "N73 -1.86 6.20 14.43; N75 0.89 1.56 14.48; N76 0.94 4.63 14.45; N78 3.60 3.07 14.41; N84 -1.76 3.15 14.56; Al85 -0.83 4.76 15.15; Al88 1.83 3.10 14.96; O106 -0.10 6.17 16.19; O113 2.12 3.23 16.80; H121 3.04 3.74 16.97; Br133 -0.84 3.94 17.87; H134 1.39 3.58 17.36"}, "notes_on_the_results": {"doubts": ["The slab is undoped, so the field of the crystal's spontaneous polarisation isn't screened by carriers. Its lowest empty level lies at its back, which narrows its gap and can take an adsorbate's electron.", "At the path's start Br133–H134 parted already. No saddle was located for that, and one may lie higher.", "By the adsorbed complex, H112–O122 formed, and O111–H112 parted too. The equation doesn't show that, and the energies include it.", "At saddle 1 none of the step's own bonds is clearly forming or breaking: each is either well beyond a bond's length or little changed by the unstable mode, in which H107 moves most. So it's either a very loose saddle or that of another motion on the way, such as a group's turning. Values that rest on it are this path's, and a better path may lie lower."]}, "run_times": ["search for the step's paths with the learned potential PET-MAD and D3(BJ) (134 atoms): 5,491 s on 16 vCPUs (AMD EPYC).", "starts for a second search with the learned potential PET-MAD and D3(BJ) (134 atoms): 381 s on 8 vCPUs (Intel Xeon).", "searches for saddles and their ends with a learned potential, and not DFT (134 atoms): 118 s on one shared H100.", "single points on a second search's paths with the learned potential PET-MAD and D3(BJ) (134 atoms): 630 s on 4 vCPUs (AMD EPYC).", "r²SCAN+rVV10 relaxation in VASP, with the learned potential PET-MAD choosing the steps, 9 runs (131 to 134 atoms): 183 to 1,251 s each on 32 vCPUs (AMD EPYC, Intel Xeon).", "r²SCAN+rVV10 single point in VASP, after a rough start in RPBE, 14 runs (131 to 134 atoms): 167 to 354 s each on 32 vCPUs (AMD EPYC, Intel Xeon).", "r²SCAN+rVV10 relaxation of a molecule in VASP, with the learned potential PET-MAD choosing the steps, 2 runs (2 to 3 atoms): 61 to 73 s each on 8 vCPUs (AMD EPYC).", "r²SCAN+rVV10 single point of a molecule in VASP, after a rough start in RPBE, 2 runs (2 to 3 atoms): 95 to 108 s each on 8 vCPUs (AMD EPYC).", "r²SCAN+rVV10 search for saddles and their ends in VASP, with the learned potential PET-MAD choosing the steps, 3 runs (134 atoms): 1,291 to 6,995 s each on 32 vCPUs (AMD EPYC).", "search for the lowest product with the learned potential PET-MAD and D3(BJ) (134 atoms): 672 s on 16 vCPUs (AMD EPYC).", "first guesses at the step's saddles with the learned potential PET-MAD and D3(BJ) (134 atoms): 757 s on 16 vCPUs (AMD EPYC).", "relaxations with a learned potential, and not DFT (131 atoms): 29 s on one shared H100.", "checks of the proposed structures with the learned potential PET-MAD and D3(BJ) (134 atoms): 62 s on 8 vCPUs (AMD EPYC).", "relaxations with the learned potential PET-MAD and D3(BJ) (131 atoms): 62 s on 8 vCPUs (AMD EPYC).", "rev-vdW-DF2 single point in VASP, after a rough start in RPBE, 7 runs (131 to 134 atoms): 135 to 232 s each on 16 vCPUs (AMD EPYC).", "RPBE single point in VASP, after a rough start in RPBE, 7 runs (131 to 134 atoms): 109 to 211 s each on 16 vCPUs (AMD EPYC, Intel Xeon).", "HSE06-D3(BJ) single point in VASP, after a rough start in RPBE, 7 runs (131 to 134 atoms): 329 to 787 s each on 32 vCPUs (AMD EPYC).", "rev-vdW-DF2 single point of a molecule in VASP, after a rough start in RPBE, 2 runs (2 to 3 atoms): 32 to 39 s each on 8 vCPUs (AMD EPYC, Intel Xeon).", "RPBE single point of a molecule in VASP, after a rough start in RPBE, 2 runs (2 to 3 atoms): 15 to 19 s each on 8 vCPUs (AMD EPYC, Intel Xeon).", "HSE06-D3(BJ) single point of a molecule in VASP, after a rough start in RPBE, 2 runs (2 to 3 atoms): 23 to 28 s each on 8 vCPUs (AMD EPYC, Intel Xeon).", "r²SCAN+rVV10 force constants by finite differences in VASP, 6 runs (131 to 134 atoms): 3,045 to 4,391 s each on 32 vCPUs (AMD EPYC, Intel Xeon).", "r²SCAN+rVV10 force constants by finite differences in VASP, 2 runs (2 to 3 atoms): 238 to 418 s each on 8 vCPUs (AMD EPYC, Intel Xeon)."]}